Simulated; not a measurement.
{"formula": "Pb2NbO2(SeO3)2Cl", "space_group": "P2_1", "property": "an insulator's quasiparticle gap, as photoemission measures it", "method": {"name": "G₀W₀, starting from the crystal as relaxed in r²SCAN", "program": "dft", "settings": {"start": "r²SCAN"}, "as_run": ["G₀W₀ from r²SCAN, by the DFT code, on the structure that r²SCAN relaxed in the DFT code, with the screening's full dependence on frequency and without spin–orbit coupling or phonons."], "by_quantity": ["band gap, least direct gap: G₀W₀ from r²SCAN"], "in_general": "One step of many-body perturbation theory corrects a starting functional's band edges for screened exchange and correlation. Excitons, phonons and spin–orbit coupling, which usually lower absorption edges, are left out. Started from r²SCAN it averaged 0.1 eV above 24 simple solids' measured gaps, and started from HSE06 0.3, scattering by 0.2. From r²SCAN, shallow filled d levels left gaps too narrow, by 1.4 eV in CuCl and 0.5 in ZnO, probably partly because our basis is incomplete. The DFT code calculates the quasiparticle levels. Our own scripts extrapolate them in plane waves and k-points, interpolate the corrections onto the crystal's denser bands, and for heavy atoms may estimate spin–orbit coupling from its effect in r²SCAN."}, "notes": ["G₀W₀ from r²SCAN, by the DFT code, on the structure that r²SCAN relaxed in the DFT code, with the screening's full dependence on frequency and without spin–orbit coupling or phonons."], "caution": "Some of these results are doubtful; see the notes after them.", "structure": {"cell": {"a": 8.656, "b": 5.429, "c": 10.803, "beta": 112.31}, "sites": [["Pb", "2a", 0.1837, 0, 0.202], ["Pb", "2a", 0.3122, 0.4523, 0.5213], ["Nb", "2a", 0.342, 0.4465, 0.9302], ["Se", "2a", 0.1142, 0.9479, 0.7932], ["Se", "2a", 0.483, 0.4443, 0.2715], ["Cl", "2a", 0.1421, 0.9306, 0.4523], ["O", "2a", 0.0918, 0.3998, 0.2654], ["O", "2a", 0.1262, 0.2184, 0.8807], ["O", "2a", 0.1759, 0.7344, 0.923], ["O", "2a", 0.3185, 0.3815, 0.1267], ["O", "2a", 0.3289, 0.505, 0.7648], ["O", "2a", 0.421, 0.6967, 0.3339], ["O", "2a", 0.4383, 0.2198, 0.3672], ["O", "2a", 0.4695, 0.1415, 0.9637]], "relaxed_in": "r²SCAN", "starting_structure": "a measured one from the Crystallography Open Database"}, "values": {"band_gap_by_G₀W₀_from_r²SCAN_in_eV": 4.4, "least_direct_gap_by_G₀W₀_from_r²SCAN_in_eV": 4.47, "excess_of_the_least_direct_gap_over_the_band_gap_by_G₀W₀_from_r²SCAN_in_eV": 0.07}, "notes_on_the_results": {"notes": ["Band gap by G₀W₀: 4.40 eV, indirect, from a point near k = (0, 0.33, 0.5) to Γ. The least direct gap is 4.47 eV, at the zone-boundary point k = (0, 0, 0.5). Here k is in the reciprocal axes of the conventional cell.", "In r²SCAN, G₀W₀'s two edge states lie 2.77 eV apart. With bare exact exchange in place of r²SCAN's exchange and correlation they would lie 12.0 eV apart, so screening takes back 7.6 eV. The quasiparticles' weights Z are 0.78 at the top and 0.78 at the bottom.", "Convergence: 16 k-points, with the screening and the empty bands cut off at 100 eV, give an unconverged 4.21 eV. Extrapolating the mesh, from 4 and 16 points, changes that by −0.01 eV. Extrapolating the basis, by runs with harder PAW files and cutoffs of up to 260 eV on a coarser mesh, and by a remainder that is fitted to higher cutoffs in small cells, changes it by +0.20 eV. An edge lies between the mesh's points, where the correction is interpolated. The numerical error is about ±0.06 eV, mostly from the basis.", "Spin–orbit coupling changes r²SCAN's gap by under 0.02 eV."], "on_the_method": {"caveats": ["An edge lies between the mesh's points, where the correction is interpolated. The numerical error is about ±0.06 eV, mostly from the basis."], "uncertainty_of_the_calculation": {"band gap": "0.06 eV"}}}, "run_times": {"this_calculation": ["G₀W₀@r²SCAN quasiparticle energies with their ground state, 3 runs (28 atoms): from 22 s (2 k-points, 1,194 bands, 100 eV screening cutoff) to 67 s (4 k-points, 1,194 bands, 100 eV screening cutoff) on 4 vCPUs (AMD EPYC), summing to 2.2 min.", "G₀W₀@r²SCAN quasiparticle energies with their ground state, 2 runs (28 atoms): 79 s (16 k-points, 1,194 bands, 100 eV screening cutoff) and 90 s (2 k-points, 4,615 bands, 260 eV screening cutoff) on 60 vCPUs (AMD EPYC).", "G₀W₀@r²SCAN quasiparticle energies with their ground state (28 atoms, 2 k-points, 2,404 bands, 165 eV screening cutoff): 66 s on 16 vCPUs (Intel Xeon).", "r²SCAN single point with band energies, 2 runs (28 atoms, 24 k-points): 16 s (bands at 3 k-points) and 17 s (bands at 2 k-points) on 4 vCPUs (AMD EPYC).", "r²SCAN+SOC single point with band energies (28 atoms, 24 k-points, with a search for the band edges over many further k-points): 89 s on 16 vCPUs (Intel Xeon).", "Together these used 3.7 vCPU-hours."]}}